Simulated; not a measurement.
{"formula": "C18H32O22Y2", "space_group": "P-1", "property": "Bader charges", "method": {"name": "r²SCAN+rVV10, with Bader's analysis of the density", "program": "our DFT code", "known_error": "In our tests on over 100 crystals, our DFT code's and VASP's mean charges of an element differed by 0.01 e in the median, and by about 0.3 e at most, in perchlorates, where our DFT code's match a calculation with all the electrons."}, "notes": ["Sites are numbered by element in the order of the structure's list, and are given only where an element's atoms differ by 0.05 e or more.", "A Bader charge is not an oxidation state: in a salt it's usually smaller, and in an alloy it also counts how the atoms share the space.", "Our own script averages the atoms' charges, and gives any maximum of the density on a bond between two like atoms of a non-metal or metalloid to those atoms.", "The remaining notes are on the crystal's structure and ground state.", "The gap in r²SCAN+rVV10 is typically 20 to 30% too narrow, by our tests."], "caution": "The crystal's structure or ground state is in some doubt; see the notes after the results.", "structure": {"cell": {"a": 9.092, "b": 9.309, "c": 9.629, "alpha": 75.65, "beta": 64.31, "gamma": 90.25}, "sites": [["Y", "2i", 0.065, 0.1213, 0.1401], ["H", "2i", -0.0219, 0.2428, 0.883], ["H", "2i", 0.0819, 0.6642, -0.0095], ["H", "2i", 0.096, 0.5757, 0.3167], ["H", "2i", 0.1262, 0.3135, 0.3942], ["H", "2i", 0.1795, 0.0761, 0.3909], ["H", "2i", 0.225, 0.4398, 0.9777], ["H", "2i", 0.3162, 0.3752, 0.0825], ["H", "2i", 0.3109, 0.6532, 0.4695], ["H", "2i", 0.3335, 0.169, 0.23], ["H", "2i", 0.2909, 0.7975, 0.1739], ["H", "2i", 0.3088, 0.9747, 0.5817], ["H", "2i", 0.4322, 0.6564, 0.8456], ["H", "2i", 0.4655, 0.4782, 0.6775], ["H", "2i", 0.4504, 0.7001, 0.9849], ["H", "2i", 0.4381, 0.932, 0.315], ["H", "2i", 0.4797, 0.8072, 0.1301], ["C", "2i", 0.0116, 0.1631, 0.6364], ["C", "2i", 0.0162, 0.57, 0.4411], ["C", "2i", 0.0478, 0.3081, 0.5185], ["C", "2i", 0.2243, 0.6584, 0.7182], ["C", "2i", 0.2986, 0.0476, 0.8386], ["C", "2i", 0.33, 0.6103, 0.5753], ["C", "2i", 0.4295, 0.0019, 0.5719], ["C", "2i", 0.4423, 0.0391, 0.6928], ["C", "2i", 0.4474, 0.5212, 0.5708], ["O", "2i", 0.0146, 0.2915, 0.9441], ["O", "2i", 0.0764, 0.0523, 0.5913], ["O", "2i", 0.0862, 0.8551, 0.2153], ["O", "2i", 0.1237, 0.7477, 0.7047], ["O", "2i", 0.1537, 1.0038, 0.8677], ["O", "2i", 0.2172, 0.3598, 0.0694], ["O", "2i", 0.2333, 0.0976, 0.2729], ["O", "2i", 0.2399, 0.613, 0.8465], ["O", "2i", 0.3239, 0.1036, 0.9356], ["O", "2i", 0.3819, 0.7384, 0.1601], ["O", "2i", 0.4855, 0.3166, 0.1224]], "relaxed_in": "r²SCAN+rVV10", "starting_structure": "a measured one from the Crystallography Open Database"}, "values": {"mean_charges_e": {"Y": 2.36, "H": 0.43, "C": 0.54, "O": -1.28}, "charges_of_unlike_sites_e": {"H1": 0.63, "H2": 0.64, "H3": 0.09, "H4": 0.09, "H5": 0.64, "H6": 0.65, "H7": 0.64, "H8": 0.09, "H9": 0.64, "H10": 0.62, "H11": 0.12, "H12": 0.63, "H13": 0.08, "H14": 0.64, "H15": 0.09, "H16": 0.63, "C1": 1.64, "C2": -0.01, "C3": -0.02, "C4": 1.69, "C5": 1.67, "C6": -0.04, "C7": -0.03, "C8": -0.04, "C9": -0.03, "O1": -1.28, "O2": -1.26, "O3": -1.29, "O4": -1.28, "O5": -1.31, "O6": -1.28, "O7": -1.3, "O8": -1.29, "O9": -1.28, "O10": -1.25, "O11": -1.28}, "mean_basin_volumes_Å3": {"Y": 12.0, "H": 3.4, "C": 9.8, "O": 16.9}}, "ground_state": {"method": "r²SCAN+rVV10", "program": "our DFT code", "energy_above_hull_meV_per_atom": 125, "magnetic_order": "none"}, "notes_on_the_results": {"notes": ["The basins leave out 4% of the cell, where the density is under 0.001 electrons per bohr³.", "The remaining notes are on the crystal's structure and ground state.", "Its volume ends 5% smaller than in the measured structure from which it began."]}, "run_times": {"this_property": ["Our DFT code, r²SCAN+rVV10 single point with Bader charges (74 atoms, 4×4×4 k-mesh): 54 s on 16 vCPUs (AMD EPYC)."]}}